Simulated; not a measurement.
{"material": "amorphous Si₄₆Al₃₃Ge₂₁ oxide", "family": "silicate glasses and oxynitrides", "design": {"base": "Si", "second": "Al", "second_percent": 33, "third": "Ge", "third_percent": 21, "fourth": null, "fourth_percent": 0, "nitrogen": 0}, "nominal_atomic_percent": {"Al": 11.64, "Ge": 7.41, "O": 64.73, "Si": 16.23}, "method": "One cell of this glass, which learned potentials quenched from the melt and DFT then relaxed. One cell's values scatter about the glass's. Springs kept the hot anions from pairing. So fast a quench leaves more disorder than a real glass has, and the composition may really crystallise or unmix. VASP then calculated the cells in r²SCAN+rVV10 at one k-point, without spin. A cell counts as relaxed if no force is over 0.15 eV/Å. A learned potential proposes how the ions follow a strain or a field, and directions in which it slides are pinned. That can leave one cell's modulus a fifth too high. The moduli are Voigt's averages, an upper bound. Neighbours are counted within 1.32 times the cation's usual distance to its three nearest anions, and their means are over the cations. The mean bond length averages each kind of bond's median. The formation energy is from the elements' crystals and molecules, whose runs had their own cutoff and k-meshes, with no correction. The electrons' responses are plain r²SCAN's. The spectrum is of independent electrons on a finer mesh, with the empty bands raised by HSE06's shift. Tauc's line is fitted where α is 30,000 to 100,000 per cm, and no gap is given where it ends well below the cells' lowest transitions. The index is at 633 nm, from ε∞ in a finite field, with that spectrum's dispersion.", "check_against_measurements": {"summary": "Against measurements on dense films and bulk glasses of oxides and oxynitrides, this method's mean error, and its root-mean-square error in a change, were: density 1% low and 5% (45 cases); Young's modulus 18% low and 21% (29 cases); index 1% high and 3% (34 cases); dielectric constant κ 3% low and 37% (76 cases); Tauc gap 13% low and 23% (31 cases, and 1 with no value). Over amorphous materials of all sorts, they were 1% high and 2% for 50 bond lengths, and 1% high and 13% for 53 coordination numbers. No formation energy or thermal conductivity was compared.", "properties": {"density": {"bar": "met", "least_change_taken_as_resolved": "12%"}, "Young's modulus": {"bar": "missed, with an error in a change of 21% (23% among films), against a bar of 11% and 64% for predicting no change", "least_change_taken_as_resolved": "26%"}, "refractive index": {"bar": "missed, with an error in a change of 4.1% among films, against a bar of 3.5% and 19% for predicting no change", "least_change_taken_as_resolved": "7%"}, "dielectric constant κ": {"bar": "missed, with an error in a change of 37% (45% among films), against a bar of 15% and 90% for predicting no change", "least_change_taken_as_resolved": "45%"}, "Tauc gap": {"bar": "missed, with an error in a change of 23%, against a bar of 9% and 39% for predicting no change", "least_change_taken_as_resolved": "26%"}, "mean bond length": {"bar": "missed, with an error in a change of 2.7% among films, against a bar of 2% and 22% for predicting no change", "least_change_taken_as_resolved": "4%"}, "mean coordination number": {"bar": "missed, with an error in a change of 13% (15% among films), against a bar of 10% and 69% for predicting no change", "least_change_taken_as_resolved": "17%"}}}, "atoms_in_the_cell": {"Al": 12, "Ge": 7, "O": 66, "Si": 17}, "density_g_per_cm3": 2.662, "youngs_modulus_gpa": 65.801, "mean_coordination": 4.0, "mean_bond_length_angstrom": 1.688, "formation_energy_ev_per_atom": -2.754, "static_dielectric_constant": 4.753, "refractive_index": 1.535, "tauc_gap_ev": 5.455, "bulk_modulus_gpa": 41.29, "shear_modulus_gpa": 26.653, "electronic_dielectric_constant": 2.326, "hse06_gap_between_levels_at_gamma_ev": 4.956, "failures": [], "structure_from_the_learned_potential": {"cubic_cell_side_angstrom": 11.396, "positions_angstrom": {"Al": [[6.913, 3.676, 1.061], [8.76, 3.921, 5.697], [6.506, 10.523, 11.318], [6.057, 4.393, 9.971], [5.996, 0.26, 8.589], [10.524, 0.351, 0.08], [10.316, 6.57, 5.614], [2.462, 10.397, 4.905], [3.013, 5.145, 9.816], [8.824, 4.81, 3.193], [9.788, 0.644, 3.491], [3.823, 2.587, 8.428]], "Ge": [[3.84, 10.264, 11.185], [4.435, 8.015, 4.851], [9.955, 3.458, 0.292], [1.258, 9.847, 7.619], [3.46, 8.089, 9.012], [7.839, 6.115, 7.758], [0.285, 2.067, 2.363]], "O": [[11.221, 4.332, 7.845], [10.743, 2.126, 3.806], [5.058, 7.166, 1.486], [9.684, 6.555, 7.38], [10.117, 10.604, 4.336], [0.969, 2.883, 5.951], [3.048, 8.87, 10.583], [0.077, 1.751, 8.198], [7.37, 7.75, 7.545], [1.263, 10.66, 6.116], [2.038, 10.886, 3.293], [2.703, 8.513, 4.966], [9.712, 5.131, 4.723], [9.035, 7.693, 0.346], [5.232, 8.306, 6.29], [5.86, 4.931, 0.384], [3.431, 5.817, 11.346], [7.894, 3.531, 4.157], [2.91, 6.505, 8.749], [6.323, 10.237, 7.692], [5.211, 9.756, 0.964], [0.655, 6.631, 5.472], [5.13, 11.003, 10.206], [7.524, 0.792, 9.318], [7.646, 4.904, 6.573], [5.935, 1.639, 4.697], [0.001, 6.475, 9.346], [0.111, 8.51, 7.598], [2.667, 4.353, 4.605], [11.302, 3.472, 1.356], [2.868, 11.278, 0.757], [10.681, 0.63, 1.816], [4.466, 6.305, 4.556], [1.487, 4.338, 9.908], [5.199, 8.153, 8.93], [2.581, 1.598, 9.161], [2.187, 6.583, 3.311], [4.27, 0.821, 2.875], [4.045, 4.918, 2.373], [9.735, 2.75, 6.447], [7.456, 9.361, 10.557], [8.397, 6.345, 2.573], [3.21, 3.573, 7.134], [8.656, 3.993, 1.452], [2.868, 9.178, 7.798], [9.871, 10.235, 11.099], [1.975, 1.883, 2.17], [8.129, 1.05, 3.344], [10.185, 4.384, 10.281], [4.411, 4.008, 9.497], [9.638, 8.036, 5.041], [9.509, 8.332, 9.298], [7.198, 8.622, 2.026], [7.191, 0.59, 0.51], [9.316, 1.837, 11.133], [3.282, 1.929, 5.066], [4.113, 10.936, 5.187], [7.2, 5.434, 9.22], [9.686, 8.762, 2.539], [6.296, 2.791, 2.335], [0.44, 1.179, 10.756], [0.972, 10.831, 9.01], [7.019, 3.013, 10.783], [0.488, 8.665, 3.796], [5.005, 8.903, 3.47], [5.197, 1.653, 8.095]], "Si": [[4.527, 5.715, 1.052], [2.8, 0.473, 2.295], [7.722, 1.501, 10.702], [5.611, 8.546, 2.037], [6.045, 8.682, 7.636], [1.424, 7.522, 4.399], [8.6, 7.788, 1.9], [4.456, 0.964, 4.516], [0.095, 4.85, 9.349], [10.58, 7.528, 8.449], [11.208, 2.877, 7.079], [8.994, 8.951, 10.69], [2.545, 3.195, 5.743], [7.03, 2.159, 3.616], [3.329, 5.481, 3.714], [1.086, 1.057, 9.276], [10.299, 9.064, 4.006]]}}, "structure_relaxed_by_dft": {"cubic_cell_side_angstrom": 11.385, "positions_angstrom": {"Al": [[6.904, 3.686, 1.069], [8.758, 3.906, 5.698], [6.485, 10.508, 11.297], [6.052, 4.389, 9.978], [5.994, 0.257, 8.563], [10.514, 0.352, 0.093], [10.308, 6.559, 5.62], [2.45, 10.384, 4.887], [3.008, 5.119, 9.793], [8.81, 4.81, 3.199], [9.791, 0.659, 3.494], [3.83, 2.58, 8.418]], "Ge": [[3.821, 10.26, 11.142], [4.434, 8.014, 4.848], [9.944, 3.457, 0.296], [1.269, 9.843, 7.608], [3.458, 8.061, 8.991], [7.841, 6.106, 7.764], [0.303, 2.08, 2.369]], "O": [[11.204, 4.324, 7.833], [10.746, 2.142, 3.813], [5.036, 7.161, 1.497], [9.681, 6.551, 7.383], [10.111, 10.608, 4.341], [0.972, 2.869, 5.95], [3.025, 8.858, 10.556], [0.085, 1.744, 8.202], [7.376, 7.742, 7.535], [1.258, 10.653, 6.102], [2.039, 10.881, 3.272], [2.699, 8.509, 4.953], [9.703, 5.126, 4.725], [9.025, 7.685, 0.346], [5.212, 8.25, 6.31], [5.847, 4.93, 0.385], [3.433, 5.831, 11.303], [7.89, 3.527, 4.158], [2.918, 6.472, 8.71], [6.319, 10.221, 7.672], [5.184, 9.742, 0.942], [0.659, 6.626, 5.477], [5.125, 10.995, 10.174], [7.514, 0.804, 9.3], [7.651, 4.893, 6.577], [5.944, 1.623, 4.701], [0.003, 6.468, 9.348], [0.125, 8.502, 7.598], [2.662, 4.351, 4.602], [11.297, 3.482, 1.357], [2.881, 11.296, 0.74], [10.685, 0.64, 1.824], [4.46, 6.305, 4.535], [1.478, 4.322, 9.906], [5.202, 8.14, 8.938], [2.594, 1.601, 9.171], [2.177, 6.58, 3.302], [4.282, 0.811, 2.878], [4.022, 4.906, 2.355], [9.722, 2.722, 6.446], [7.439, 9.354, 10.529], [8.37, 6.341, 2.582], [3.2, 3.576, 7.14], [8.647, 3.993, 1.463], [2.88, 9.165, 7.775], [9.845, 10.233, 11.101], [1.996, 1.903, 2.173], [8.134, 1.06, 3.317], [10.164, 4.376, 10.263], [4.414, 3.988, 9.494], [9.638, 8.032, 5.057], [9.507, 8.334, 9.29], [7.181, 8.622, 2.003], [7.162, 0.59, 0.504], [9.305, 1.828, 11.139], [3.292, 1.929, 5.066], [4.102, 10.914, 5.186], [7.195, 5.435, 9.232], [9.662, 8.752, 2.552], [6.279, 2.799, 2.341], [0.441, 1.18, 10.756], [1.0, 10.82, 9.011], [7.023, 3.021, 10.782], [0.483, 8.661, 3.798], [5.002, 8.909, 3.47], [5.189, 1.639, 8.047]], "Si": [[4.511, 5.715, 1.042], [2.812, 0.483, 2.282], [7.711, 1.501, 10.692], [5.593, 8.547, 2.028], [6.045, 8.665, 7.637], [1.42, 7.518, 4.397], [8.58, 7.781, 1.899], [4.462, 0.955, 4.522], [0.09, 4.843, 9.34], [10.577, 7.525, 8.448], [11.197, 2.863, 7.075], [8.978, 8.944, 10.68], [2.545, 3.194, 5.741], [7.027, 2.157, 3.612], [3.32, 5.475, 3.703], [1.097, 1.058, 9.281], [10.283, 9.064, 4.015]]}}, "run_times": ["melt and quench on the learned potential PET-MAD-S 1.6 (with VASP's single points, to correct its pressure), 6 runs (97 to 102 atoms): 6,846 to 8,153 s each on 4 vCPUs (AMD EPYC).", "r²SCAN+rVV10 relaxation in VASP, 6 runs (97 to 102 atoms): 426 to 1,201 s each on 16 vCPUs (AMD EPYC, Intel Xeon).", "r²SCAN response to a field in VASP, 4 runs (99 to 102 atoms): 1,570 to 2,374 s each on 16 vCPUs (AMD EPYC).", "r²SCAN+rVV10 force constants in VASP, 4 runs (99 to 102 atoms): 1,081 to 1,511 s each on 16 vCPUs (AMD EPYC, Intel Xeon).", "r²SCAN+rVV10 elastic constants in VASP, 6 runs (97 to 102 atoms): 1,510 to 2,829 s each on 16 vCPUs (AMD EPYC, Intel Xeon).", "HSE06 levels in VASP, 4 runs (99 to 102 atoms): 152 to 288 s each on 16 vCPUs (AMD EPYC).", "r²SCAN optical spectrum in VASP, 4 runs (99 to 102 atoms): 500 to 932 s each on 16 vCPUs (AMD EPYC).", "r²SCAN response to a field in VASP (again, by damped steps, as the Born charges had missed their sum rule) (102 atoms): 2,623 s on 16 vCPUs (AMD EPYC)."]}